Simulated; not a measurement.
{"formula": "FeRh4CuIn2", "space_group": "P4/mmm", "property": "Bader charges", "method": {"name": "r²SCAN, with Bader's analysis of the density", "program": "our DFT code", "known_error": "In our tests on over 100 crystals, our DFT code's and VASP's mean charges of an element differed by 0.01 e in the median, and by about 0.3 e at most, in perchlorates, where our DFT code's match a calculation with all the electrons."}, "notes": ["A Bader charge is not an oxidation state: in a salt it's usually smaller, and in an alloy it also counts how the atoms share the space.", "Our own script averages the atoms' charges, and gives any maximum of the density on a bond between two like atoms of a non-metal or metalloid to those atoms.", "Electrons between the atoms, as in an electride, count as an atom's unless the density has a maximum there.", "The remaining notes are on the crystal's structure and ground state.", "r²SCAN puts the magnetic metals Cr, Fe and Co too low in energy beside many of their compounds, so one that has been made can seem unstable, most of all where that element is among its competing phases.", "r²SCAN can give a metal moments that are too large, or that the real one lacks, and can choose the wrong order."], "structure": {"cell": {"a": 4.365, "c": 6.199}, "sites": [["Fe", "1a", 0, 0, 0], ["Rh", "4i", 0, 0.5, 0.2475], ["Cu", "1d", 0.5, 0.5, 0.5], ["In", "1b", 0, 0, 0.5], ["In", "1c", 0.5, 0.5, 0]], "relaxed_in": "r²SCAN", "starting_structure": "a calculated one from the Open Quantum Materials Database"}, "values": {"mean_charges_e": {"Fe": 0.73, "Rh": -0.57, "Cu": 0.17, "In": 0.7}, "mean_basin_volumes_Å3": {"Fe": 10.8, "Rh": 17.0, "Cu": 11.6, "In": 13.9}}, "ground_state": {"method": "r²SCAN", "program": "our DFT code", "energy_above_hull_meV_per_atom": 24, "magnetic_order": "ferromagnetic"}, "run_times": {"this_property": ["Our DFT code, r²SCAN single point with Bader charges (8 atoms, 720 k-points, spin-polarised): 83 s on 4 vCPUs (AMD EPYC)."]}}